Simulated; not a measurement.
{"formula": "NbV2Ga2", "space_group": "C2/m", "property": "plasma frequency and Fermi velocity", "method": {"name": "r²SCAN", "program": "The DFT code and BoltzTraP2 26.3.1", "known_error": "In our tests on 28 metals, its plasma frequencies missed the measured ones by 13% in the median and were mostly too high, most of all in the magnets Fe and FeSn, at 1.7 and 2.6 times the measured."}, "notes": ["BoltzTraP2 interpolated the bands from 2130 irreducible k-points. The sums over the Fermi surface are at 300 K, without spin–orbit coupling. The plasma frequency is Drude's, unscreened. All electrons are taken to have one mean free path λ, which isn't calculated. Correlations that make electrons heavier are left out."], "values": {"plasma_frequency_eV": 3.36, "rms_fermi_velocity_1e5_m_per_s": 3.65, "resistivity_times_mean_free_path_1e-16_ohm_m2": 17.0, "lowest_plasma_frequency_eV": 2.59, "highest_plasma_frequency_eV": 3.74, "resistivity_times_mean_free_path_along_best_axis_1e-16_ohm_m2": 14.1, "resistivity_times_mean_free_path_along_worst_axis_1e-16_ohm_m2": 26.3}, "structure": {"cell": {"a": 9.005, "b": 3.407, "c": 6.578, "beta": 132.53}, "sites": [["Nb", "2a", 0, 0, 0], ["V", "4i", 0.4001, 0, 0.6159], ["Ga", "4i", 0.1846, 0, 0.7708]], "relaxed_in": "r²SCAN", "starting_structure": "a calculated one from the Alexandria database"}, "ground_state": {"method": "r²SCAN", "program": "dft", "energy_above_hull_meV_per_atom": 100, "magnetic_order": "none"}, "notes_on_the_results": {"notes": ["The plasma frequency is 3.74 eV at 7° from the normal to the ab plane, 3.62 along b and 2.59 at 7° from a, with a root mean square of 3.36. On their own k-mesh, these sums have 0.48 states per eV and atom at the Fermi level.", "The resistivity times λ is 14.1 × 10⁻¹⁶ Ω m² at 5° from the normal to the ab plane, 14.7 along b and 26.3 at 5° from a, with a harmonic mean of 17.0."]}, "run_times": {"this_property": ["r²SCAN single point with band energies, 3 runs (5 atoms, 648 k-points): from 21 s to 32 s (both of those: bands at 320 k-points) on 4 vCPUs (Intel Xeon), summing to 80 s.", "r²SCAN single point with band energies, 2 runs (5 atoms, 648 k-points): 9 s (bands at 792 k-points) and 14 s (bands at 2,130 k-points) on 16 vCPUs (Intel Xeon).", "BoltzTraP2, band interpolation and Boltzmann transport, 3 runs (5 atoms, 4 bands): from 2 s (275 irreducible k-points) to 13 s (2,130 irreducible k-points) on 4 vCPUs (AMD EPYC), summing to 18 s.", "Together these used 13 vCPU-minutes."]}}